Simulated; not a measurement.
{"formula": "ZnGeP2", "space_group": "I-42d", "property": "the elastic constants, and the bulk, shear and Young's moduli, in a hybrid", "method": {"name": "small strains in a hybrid, starting from the crystal as relaxed in HSEsol", "program": "dft", "run_in": "HSEsol", "as_run": ["The DFT code strained the relaxed crystal in HSEsol. Its stresses are corrected for a coarse k-mesh by runs of r²SCAN."], "in_general": "The crystal is strained slightly along each independent direction, in the hybrid that relaxed it and its own magnetic order. Each cell's atoms are relaxed on a coarse k-mesh, and r²SCAN's change of stress on a fine one corrects for that, except in a magnetic or correlated insulator, or where a strain nearly closes r²SCAN's gap. The moduli are Hill's means at 0 K. The DFT code relaxes the crystal and each strained cell's atoms, and gives the stresses. Our own scripts combine them and fit the constants."}, "notes": ["The DFT code strained the relaxed crystal in HSEsol. Its stresses are corrected for a coarse k-mesh by runs of r²SCAN."], "values": {"bulk_modulus_in_GPa": 89, "shear_modulus_in_GPa": 56, "Young's_modulus_in_GPa": 138}, "structure": {"cell": {"a": 5.424, "c": 10.655}, "sites": [["Zn", "4a", 0, 0, 0], ["Ge", "4b", 0, 0, 0.5], ["P", "8d", 0.256, 0.25, 0.125]], "relaxed_in": "HSEsol", "starting_structure": "a measured one from the Crystallography Open Database"}, "notes_on_the_results": {"notes": ["Elastic constants in GPa (atoms relaxed under strains of about 1%, x along a and y in the plane of a and b): C₁₁ = 141, C₁₂ = 62.0, C₁₃ = 64.6, C₃₃ = 141, C₄₄ = 71.7, C₆₆ = 70.2.", "A polycrystal, by Hill's mean: bulk modulus 89.5 GPa, shear modulus 55.7 GPa, Young's modulus 138 GPa, Poisson's ratio 0.24.", "Held at the hybrid's lattice and not its own, and with its atoms relaxed, r²SCAN gives a bulk modulus of 90.4 GPa and a shear modulus of 56.2 GPa."]}, "run_times": {"this_calculation": ["r²SCAN relaxation in a fixed cell for the elastic constants, 3 runs (8 atoms, 147 k-points): from 24 s (3 steps) to 47 s (5 steps) on 4 vCPUs (Intel Xeon), summing to 2.0 min.", "r²SCAN relaxation in a fixed cell for the elastic constants, 2 runs (8 atoms, 147 k-points): 33 s (4 steps) and 37 s (5 steps) on 16 vCPUs (Intel Xeon).", "HSEsol relaxation in a fixed cell for the elastic constants, 4 runs (8 atoms, 32 k-points, 2 steps): 48 to 60 s each on 16 vCPUs, summing to 3.6 min.", "r²SCAN single point for the elastic constants, 8 runs (8 atoms): from 3 s (32 k-points) to 7 s (147 k-points) on 4 vCPUs (AMD EPYC), summing to 40 s.", "Together these used 88 vCPU-minutes."]}}